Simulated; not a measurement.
{"formula": "TeOF2", "space_group": "Pnna", "property": "effective masses", "method": {"name": "r²SCAN+rVV10 without spin–orbit coupling or phonons, as the bare bands' conductivity masses, averaged over each edge's carriers at 300 K", "program": "The DFT code and BoltzTraP2 26.3.1", "known_error": "In our tests against HSE06 with spin–orbit coupling, r²SCAN's mean masses were 8% off for the electrons of 12 semiconductors and 13% off for the holes of nine, which were mostly too light."}, "notes": ["A carrier's mass is the harmonic mean over directions.", "The distance to the next band is the least at one k-point, among the states within 0.1 eV of the edge.", "Spin–orbit coupling on its heavy atoms can change the masses markedly.", "The remaining notes are on the crystal's structure and ground state.", "The gap of a halide in r²SCAN+rVV10 is typically 25 to 35% too narrow, by our tests."], "caution": "The crystal's structure or ground state is in some doubt; see the notes after the results.", "values": {"electron_mass_mₑ": 2.0, "electron_masses_by_direction_mₑ": {"along c": 1.5, "along a": 2.2, "along b": 2.6}, "electron_density_of_states_mass_mₑ": 1.9, "effective_density_of_conduction_states_at_300_K_per_cm3": 6.8e+19, "conduction_bottom_at": "Γ", "distance_to_the_next_conduction_band_eV": 0.36, "hole_mass_mₑ": 2.2, "hole_masses_by_direction_mₑ": {"along a": 1.6, "along c": 2.5, "along b": 2.9}, "hole_density_of_states_mass_mₑ": 2.2, "effective_density_of_valence_states_at_300_K_per_cm3": 8e+19, "valence_top_at": "Γ", "distance_to_the_next_valence_band_eV": 0.29}, "structure": {"cell": {"a": 7.319, "b": 4.738, "c": 7.868}, "sites": [["Te", "4c", 0.25, 0, 0.0821], ["O", "4d", 0.1476, 0.25, 0.25], ["F", "8e", -0.0201, 0.2308, 0.9092]], "relaxed_in": "r²SCAN+rVV10", "starting_structure": "a calculated one from the Alexandria database"}, "ground_state": {"method": "r²SCAN+rVV10", "program": "dft", "energy_above_hull_meV_per_atom": 115, "magnetic_order": "none"}, "notes_on_the_results": {"notes": ["The remaining notes are on the crystal's structure and ground state.", "The crystal lies 115 meV per atom above another structure of this formula, a measured one (COD 1521091) in space group P2_1."]}, "run_times": {"this_property": ["r²SCAN+rVV10 single point with band energies, 5 runs (16 atoms, 54 k-points): from 5 s (bands at 48 k-points) to 16 s (bands at 320 k-points) on 16 vCPUs, summing to 55 s.", "BoltzTraP2, band interpolation and Boltzmann transport (16 atoms, 4 bands, 260 irreducible k-points): 3 s on 4 vCPUs (Intel Xeon).", "Together these used 15 vCPU-minutes."]}}